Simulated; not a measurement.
{"formula": "Si", "space_group": "Fd-3m", "property": "a dopant's or impurity's charge states, levels and formation energy", "of": {"defect": "interstitial Cu"}, "series": ["Guests between the atoms in Si (Fd-3m)", "Cu between the atoms in different crystals"], "results": {"r²SCAN": {"method": {"name": "r²SCAN supercell at one k-point, searched from several starting structures in PBEsol, corrected for its size, and set against HSE06's band edges, with the energies of the states that are stable or nearly so from a larger supercell of 128 atoms at four k-points", "program": "VASP 6.6.1 for the supercells and the alignment of the band edges, and our DFT code for the host's permittivities, gap in HSE06 and competing phases, with our own scripts for the search, the relaxations and the size correction", "known_error": "As it's run here, against 10 measured levels of interstitials (all in Si or Ge), this method was 0.08 eV off on average, or 7% of the gap (18% at worst), where guessing mid-gap is 27% off. Any that it didn't find in the gap (2) count as at its edge. That passed our mark. The tests of the method as it's run here weren't blind: the calculation, and our rules for which values count, were refined after results on those cases had been seen, though nothing was fitted to them. Formation energies were checked only for 8 interstitial 3d metals in Si, and were 0.43 eV (16%) from measured ones on average, and mostly too low.", "formation_energies": "They are VASP's, all raised by 0.01 eV, which is our DFT code's difference from it on single points at a charge of +1, each with its own elements. That is because VASP's PAW files here are lighter."}, "values": {"host_band_gap_in_HSE06_eV": 1.14, "stable_charges": [1, 0], "transition_levels": [{"charges": "+1/0", "above_valence_band_eV": 1.05, "below_conduction_band_eV": 0.09, "kind": "probably a shallow donor"}], "formation_energy_with_fermi_level_at_valence_band_top_eV": {"+1": 0.97, "0": 2.02}, "formation_energy_with_fermi_level_in_mid_gap_eV": 1.54, "growth_for_these_energies": {"favours_the_defect": "most", "chemical_potentials_from_elements_at_0_K_eV": {"Cu": -0.1}, "in_equilibrium_with": ["solid Cu₄Si from our own calculations"]}, "unpaired_electrons": {"+1": 0, "0": 1}}, "bader_charges": {"method": "Bader's partition of r²SCAN's density in our DFT code, on VASP's structures and spins, in units of e. They are usually much smaller than formal charges.", "doubt": "For this defect, or for many in silicon, our DFT code warned of the partition, or left some electrons in basins without a nucleus. So all these charges may be far off.", "by_the_cell's_charge": {"+1": {"guest": 0.21, "nearest_neighbours": [{"element": "Si", "count": 10, "mean_charge": -0.09, "in_the_perfect_crystal": 0.0}]}, "0": {"guest": 0.06, "nearest_neighbours": [{"element": "Si", "count": 10, "mean_charge": -0.06, "in_the_perfect_crystal": 0.0}]}}}, "second_code": {"method": "Our DFT code repeated the stable states in r²SCAN as single points on VASP's structures and spins, with its own PAW files and its own energies of the elements. It then searched each for a lower electronic state, with the spin free and the atoms held. The structures, the band edges, any change in a larger supercell and any hydrogen-like estimate are taken from the first calculation, so those aren't checked.", "levels_above_valence_band": {"(+1/0)": {"VASP_eV": 1.05, "dft_eV": 1.05, "difference_as_percent_of_the_gap": -0.1}}, "formation_energy_from_the_elements_in_mid_gap": {"VASP_eV": 1.43, "dft_eV": 1.44, "difference_as_percent": 0.5}, "search_by_charge": {"+1": "It found no state more than 0.05 eV lower.", "0": "It found no state more than 0.05 eV lower."}}}, "HSE06": {"method": {"name": "HSE06 supercell at one k-point, with the atoms relaxed from where r²SCAN left them after a search in PBEsol, and corrected for its size, with r²SCAN's changes of energy in a larger supercell of 128 atoms at four k-points", "program": "Our DFT code, after the semilocal runs in VASP 6.6.1, with our own scripts for the search, the relaxations and the size correction", "known_error": "As it's run here, against 9 measured levels of interstitials (all in Si or Ge), this method was 0.13 eV off on average, or 12% of the gap (28% at worst), where guessing mid-gap is 26% off. Any that it didn't find in the gap (2) count as at its edge. That missed our pass mark, since it lacked over a fifth of the levels. It gave no value for 1 more. The tests of the method as it's run here weren't blind: the calculation, and our rules for which values count, were refined after results on those cases had been seen, though nothing was fitted to them."}, "values": {"host_band_gap_eV": 1.14, "stable_charges": [1, 0], "transition_levels": [{"charges": "+1/0", "above_valence_band_eV": 1.04, "below_conduction_band_eV": 0.1, "doubt": "One of its states may have a widely spread carrier, so it is less sure"}]}}, "DD-RSH-CAM": {"method": {"name": "DD-RSH-CAM supercell at one k-point, with the atoms relaxed from where r²SCAN left them after a search in PBEsol, and corrected for its size, with r²SCAN's changes of energy in a larger supercell of 128 atoms at four k-points", "program": "Our DFT code, after the semilocal runs in VASP 6.6.1, with our own scripts for the search, the relaxations and the size correction", "known_error": "As it's run here, against 9 measured levels of interstitials (all in Si or Ge), this method was 0.23 eV off on average, or 20% of the gap (54% at worst), and mostly too high, where guessing mid-gap is 26% off. Any that it didn't find in the gap (2) count as at its edge. That missed our pass mark, since it lacked over a fifth of the levels. It gave no value for 1 more. The tests of the method as it's run here weren't blind: the calculation, and our rules for which values count, were refined after results on those cases had been seen, though nothing was fitted to them."}, "values": {"host_band_gap_eV": 1.09, "stable_charges": [1, 0], "transition_levels": [{"charges": "+1/0", "above_valence_band_eV": 1.0, "below_conduction_band_eV": 0.09, "doubt": "One of its states may have a widely spread carrier, so it is less sure"}]}}}, "agreement": "The functionals r²SCAN, HSE06 and DD-RSH-CAM agree that this defect can turn positive (a donor level), and that it is stable at a charge of +1 and 0. A level counts here however deep it is, and needn't dope the crystal. The one level that can be compared is (+1/0): r²SCAN, HSE06 and DD-RSH-CAM put it 92%, 91% and 92% of the way up their gaps, and differ by 1% of the gap. These results aren't independent: the hybrids start from r²SCAN's structures and spins, or from each other's, and try no other charge, and r²SCAN takes HSE06's band edges.", "formation_energy_from_the_elements_in_mid_gap": {"about": "The guest comes from its element at 0 K, and any atom that it replaces returns to its own, so no compound limits their chemical potentials. The Fermi level is in the middle of HSE06's gap, and each method has its own lowest charge there. The elements have r²SCAN's structures and magnetic orders in each method, but for weak moments and moves worth under 0.05 eV, and any change that r²SCAN found in a larger supercell is added in each. Unless it's noted otherwise, the r²SCAN and rev-vdW-DF2 values are VASP's, shifted by our DFT code's difference from it on single points in r²SCAN. The HSE06 value comes from the same code and supercells as its levels, with no dispersion forces. The rev-vdW-DF2 value comes from single points in VASP on r²SCAN's structures and spins, at each charge within 0.5 eV of the lowest in r²SCAN. HSE06's and rev-vdW-DF2's formation energies haven't been checked against measurements.", "r²SCAN": {"program": "VASP, shifted towards our DFT code", "charge": 1, "energy_eV": 1.44}, "HSE06": {"program": "our DFT code", "charge": 1, "energy_eV": 1.33, "by_charge_with_fermi_level_at_valence_band_top_eV": {"+1": 0.76, "0": 1.79}}, "rev-vdW-DF2": {"program": "VASP, shifted towards our DFT code", "charge": 1, "energy_eV": 1.48}, "agreement": {"on_the_sign": "they agree", "spread_eV": 0.15, "spread_as_percent_of_the_mean_size": 11}}, "explaining_quantities": {"about": "These are for the first supercell, and the charges that came out stable, except those whose energy is only an estimate. Each functional relaxes from the last one's structure, and stops once it's predicted to gain under 8 meV more (16 in r²SCAN, after its first step), so distances may be a few hundredths of an Å off its own minimum, or still the last one's. One k-point can split bonds that should be equal, by as much as 6% for a soft centre in a narrow gap, and so a splitting of that size doesn't show a real distortion. A guest's move off its site may be false too. Orbitals are Kohn–Sham ones at the supercell's one k-point, which misses the band edges, and count from that functional's own valence-band top with no correction for the cell's charge, so they aren't transition levels. The nearest atoms needn't all be bonded.", "host_band_edges_on_r²SCAN's_structure_with_the_mean_potentials_aligned": {"r²SCAN": {"valence_band_top_eV": 0.0, "conduction_band_bottom_eV": 0.79}, "HSE06": {"valence_band_top_eV": -0.26, "conduction_band_bottom_eV": 0.88}}, "host_static_permittivity_in_r²SCAN_principal_values": [11.7, 11.7, 11.7], "r²SCAN": {"moments_and_shares": "within VASP's atomic spheres", "by_charge": {"+1": {"no_atom_moved_in_this_functional": true, "nearest_atoms_Å": {"Si": [2.42, 2.43, 2.43, 2.43, 2.72, 2.72, 2.73, 2.75, 2.76, 2.76]}, "largest_move_of_a_host_atom_Å": 0.08, "the_cell's_moment_μB": 0, "highest_filled_orbital": {"eV": -0.19, "percent_on_the_guest": 3}, "lowest_empty_orbital": {"eV": 0.87, "percent_on_the_guest": 29}}, "0": {"no_atom_moved_in_this_functional": true, "nearest_atoms_Å": {"Si": [2.41, 2.42, 2.42, 2.43, 2.71, 2.71, 2.72, 2.72, 2.75, 2.75]}, "largest_move_of_a_host_atom_Å": 0.07, "the_cell's_moment_μB": 1, "moment_on_the_guest_μB": 0.09, "highest_filled_orbital": {"eV": 0.81, "percent_on_the_guest": 29}, "lowest_empty_orbital": {"eV": 0.99, "percent_on_the_guest": 27}}}}, "HSE06": {"moments_and_shares": "Hirshfeld's and Voronoi's, in our DFT code", "by_charge": {"+1": {"nearest_atoms_Å": {"Si": [2.42, 2.43, 2.43, 2.44, 2.73, 2.73, 2.73, 2.76, 2.76, 2.76]}, "largest_move_of_a_host_atom_Å": 0.08, "the_cell's_moment_μB": 0, "highest_filled_orbital": {"eV": -0.26, "percent_on_the_guest": 1}, "lowest_empty_orbital": {"eV": 1.33, "percent_on_the_guest": 10}}, "0": {"no_atom_moved_in_this_functional": true, "nearest_atoms_Å": {"Si": [2.41, 2.42, 2.42, 2.43, 2.71, 2.71, 2.72, 2.72, 2.75, 2.75]}, "largest_move_of_a_host_atom_Å": 0.07, "the_cell's_moment_μB": 1, "moment_on_the_guest_μB": 0.09, "highest_filled_orbital": {"eV": 1.03, "percent_on_the_guest": 11}, "lowest_empty_orbital": {"eV": 1.42, "percent_on_the_guest": 9}}}}, "DD-RSH-CAM": {"moments_and_shares": "Hirshfeld's and Voronoi's, in our DFT code", "by_charge": {"+1": {"nearest_atoms_Å": {"Si": [2.42, 2.43, 2.44, 2.44, 2.73, 2.73, 2.73, 2.76, 2.76, 2.77]}, "largest_move_of_a_host_atom_Å": 0.09, "the_cell's_moment_μB": 0, "highest_filled_orbital": {"eV": -0.25, "percent_on_the_guest": 1}, "lowest_empty_orbital": {"eV": 1.32, "percent_on_the_guest": 8}}, "0": {"nearest_atoms_Å": {"Si": [2.42, 2.43, 2.43, 2.45, 2.72, 2.73, 2.73, 2.73, 2.76, 2.76]}, "largest_move_of_a_host_atom_Å": 0.08, "the_cell's_moment_μB": 1, "moment_on_the_guest_μB": 0.07, "highest_filled_orbital": {"eV": 0.96, "percent_on_the_guest": 8}, "lowest_empty_orbital": {"eV": 1.39, "percent_on_the_guest": 7}}}}}, "structure": {"host": {"relaxed_in": "r²SCAN", "relaxed_by": "our DFT code", "origin_choice": 2, "cell": {"a": 5.444}, "sites": [["Si", "8a", 0.125, 0.125, 0.125]], "starting_structure": "a measured one from the Crystallography Open Database"}, "defect_in_r²SCAN": {"supercell_vectors_Å": [[8.167, -8.167, 0.0], [8.167, 0.0, 8.167], [0.0, -8.167, 8.167]], "the_16_nearest_atoms_from_the_guest_by_charge_Å": {"+1": [["Si", -1.38, 1.38, 1.42], ["Si", -1.39, -1.43, -1.39], ["Si", 1.43, 1.38, -1.4], ["Si", 1.4, -1.4, 1.4], ["Si", 0.02, 2.72, 0.0], ["Si", -2.72, -0.02, 0.01], ["Si", 0.02, -0.02, -2.73], ["Si", 0.01, -0.01, 2.75], ["Si", 0.01, -2.76, 0.0], ["Si", 2.76, -0.01, 0.0], ["Si", -4.06, 1.35, -1.36], ["Si", -1.35, 4.06, -1.36], ["Si", -1.35, 1.35, -4.07], ["Si", 1.39, 4.07, 1.38], ["Si", -4.07, -1.39, 1.38], ["Si", 1.39, -1.39, -4.08]], "0": [["Si", -1.38, 1.38, 1.42], ["Si", -1.39, -1.42, -1.38], ["Si", 1.42, 1.39, -1.38], ["Si", 1.4, -1.4, 1.41], ["Si", -2.71, -0.02, 0.01], ["Si", 0.01, 2.71, 0.01], ["Si", 0.02, -0.02, -2.72], ["Si", 0.01, -0.02, 2.72], ["Si", 0.02, -2.75, 0.0], ["Si", 2.75, -0.02, 0.0], ["Si", -1.34, 1.35, -4.07], ["Si", -4.07, 1.35, -1.35], ["Si", -1.35, 4.07, -1.35], ["Si", 1.38, 4.07, 1.38], ["Si", -4.07, -1.38, 1.38], ["Si", 1.38, -1.38, -4.07]]}}}, "notes": {"on all the methods": ["Charges from +3 to −1 were calculated, in a supercell of 54 atoms whose images lie 11.5 Å apart. There, at one mean-value k-point, away from Γ, VASP relaxed 28 defect structures with PBEsol, and then, with r²SCAN, the best at each charge that the defect held. A relaxation stops, often at its first step in the second functional, once it is predicted to gain under 4 meV more in the first or 8 meV in the second (16 after its first step), and that gain is counted. One that runs out of steps may have up to 50 meV left. The size correction (after Kumagai and Oba) uses a static permittivity of 11.7. Of the structures in PBEsol, 20 began from random places, at charges of +1, 0 and −1. Where PBEsol left other forms near the best there, the lowest few were relaxed in r²SCAN too. That stage found no clearly lower state that is counted. Since the first supercell's size can decide between close structures, two more of them, at a charge of +1, were relaxed in r²SCAN in a larger one too. No clearly lower state came of that.", "Only its likeliest places and some random ones were calculated, so a lower one may have been missed.", "A guest that takes a host atom's site, and leaves that atom between the others, can count as this defect too, but the search often misses such forms. The values aren't compared with those of the two as separate defects, which may cost less.", "Only the nearest neighbours are listed, so longer bonds may be left out.", "Every value leaves out spin–orbit coupling, which in r²SCAN narrows the host's gap by 0.02 eV (2%).", "The host was relaxed with its symmetry kept. On a coarser k-mesh that both codes took, VASP's gap with the supercell's PAW files differs from our DFT code's in HSE06 by +0.010 eV (+0.9%), and in DD-RSH-CAM by +0.034 eV (+3.1%).", "DD-RSH-CAM's share of exact exchange comes from the electronic permittivity in r²SCAN, and wasn't made self-consistent. Fitted to the screening in the random-phase approximation on r²SCAN's bands, its inverse range is 1.23 Å⁻¹.", "The search can still miss a lower structure. In 91 settled defects of a random sample, twelve further random starting structures at each charge that they held lowered the least energy at some Fermi level by over 0.1 eV in 11, in r²SCAN's first supercell. The median of those falls was 0.4 eV (17% of the gap), and the largest 1.9 eV. Counting unstable charges too, 27 of 424 states fell by over 0.1 eV. This record's values include no such further random structures.", "To scale any error here, 0.1 eV is 8.8% of this crystal's gap in HSE06. The tests and other runs of ours that the methods' notes cite mostly used earlier builds of the programs."], "on r²SCAN": ["Aligned by the mean electrostatic potential, HSE06's valence-band top lies 0.26 eV below r²SCAN's, and its conduction-band bottom 0.09 eV above r²SCAN's, whose gap is 0.79 eV with the supercell's settings. Unless it is said below, a deep level stays put while those edges move, so its depth changes by that edge's shift.", "With r²SCAN, VASP also relaxed the states that are stable or nearly so in a larger supercell, of 128 atoms whose images lie 15.4 Å apart, and corrected them likewise. That changed their energies by −0.01 eV at +1, −0.02 eV at 0 and −0.12 eV at −1. In that cell they and the perfect crystal were last relaxed with four k-points in place of one, which by itself changed their energies by up to 0.01 eV, except that a state with a trapped or a widely spread carrier kept one, and takes that change from a state without it. The results include those changes, while the structures are the first cell's. Any other charge takes the change of the nearest one that was repeated. Counting from the valence-band top, the first cell alone gave (+1/0) at 1.06 eV.", "At a charge of 0 the electron has a wide orbital made of the band's own states, so that electron's energy is counted from the conduction-band bottom, and moves with it from r²SCAN to HSE06.", "At a charge of +1, it has 10 Si at 2.42 to 2.76 Å. At a charge of 0, with one unpaired electron and 31% of the atoms' spin on one Cu, it has 10 Si at 2.41 to 2.75 Å.", "From its element at 0 K, whatever else that would form, it costs 0.10 eV less.", "Where Cu has a partly filled d or f shell, its levels are less sure, since r²SCAN misplaces such a shell.", "With the Fermi level at the valence-band top, the formation energy is 3.35 eV at a charge of −1. By these runs that charge is never stable, and in a larger cell the defect may not keep it.", "The level (+1/0) is probably shallow, since nearly all of its depth is the correction for the cell's size.", "The chemical potentials rest on energies at 0 K in r²SCAN, by our DFT code, of the elements, the host and any competing phases, each relaxed within its symmetry and searched for lower magnetic states in small cells. Those phases were picked from lists of known and predicted crystals by earlier calculations and learned potentials' estimates, so one may have been missed. Unmeasured cells that seem to be only the host with a little of the guest weren't counted.", "The potentials depend on a compound of which our lists have no measured structure. If it isn't really so stable, the defect would usually cost less."], "on HSE06": ["Our DFT code then relaxed the perfect cell and three of the defect's structures in HSE06, on the same lattice. The perfect cell's atoms hardly moved. The valence-band top is the perfect cell's highest level, moved by HSE06's step from its k-point to the true top, and the gap of 1.1 eV is HSE06's by our DFT code.", "A carrier is widely spread in the hybrid. Such an electron's level is less sure, and for interstitial 3d metals in Si has come out too shallow.", "At each structure's end our DFT code searched for a lower electronic state, with the net spin free. The atoms were held in that search, so it can miss a state that is lower only once they have moved. For the states that count it found none more than 0.03 eV lower.", "With r²SCAN, VASP also relaxed the states that are stable or nearly so in a larger supercell, of 128 atoms whose images lie 15.4 Å apart, and corrected them likewise. That changed their energies by −0.01 eV at +1, −0.02 eV at 0 and −0.12 eV at −1. In that cell they and the perfect crystal were last relaxed with four k-points in place of one, which by itself changed their energies by up to 0.01 eV, except that a state with a trapped or a widely spread carrier kept one, and takes that change from a state without it. HSE06 wasn't run in that cell, and its energies at those charges are given the same changes. Any other charge takes the change of the nearest one that was repeated.", "As the Fermi level rises through the gap, the defect's charge goes from +1 to 0. (+1/0) lies 1.04 eV above the valence-band top and 0.10 eV below the conduction-band bottom. No negative state was found to be stable in the gap (though the crossing (0/−1) lies only 0.16 eV inside the conduction band).", "Counting from the valence-band top, the study from r²SCAN's energies, in the same gap, has (+1/0) at 1.05 eV.", "At a charge of +1, it has 10 Si at 2.42 to 2.76 Å. At a charge of 0, with one unpaired electron and 31% of the atoms' spin on one Cu and four Si, it has 10 Si at 2.41 to 2.75 Å.", "The defect's own relaxation in HSE06 gained 0.01 eV at +1, 0.00 eV at 0 and 0.00 eV at −1. At a charge of 0 a carrier has a wide orbital, which in so small a cell gains up to 0.12 eV too much by exchange with itself, so it may be bound that much less.", "Where Cu has a partly filled d or f shell, its levels are less sure, since its starting structures and spins come from semilocal functionals, and a hybrid too can misplace such a shell."], "on DD-RSH-CAM": ["Our DFT code then relaxed the perfect cell and three of the defect's structures in DD-RSH-CAM, on the same lattice. The perfect cell's atoms hardly moved. The valence-band top is the perfect cell's highest level, moved by DD-RSH-CAM's step from its k-point to the true top, and the gap of 1.1 eV is DD-RSH-CAM's by our DFT code. DD-RSH-CAM's share of exact exchange falls from 100% at short range to 8% at long range, which is the inverse of the crystal's electronic permittivity, and is half way between at 0.4 Å.", "A carrier is widely spread in the hybrid. Such an electron's level is less sure, and for interstitial 3d metals in Si has come out too shallow.", "At each structure's end our DFT code searched for a lower electronic state, with the net spin free. The atoms were held in that search, so it can miss a state that is lower only once they have moved. For the states that count it found none more than 0.03 eV lower.", "With r²SCAN, VASP also relaxed the states that are stable or nearly so in a larger supercell, of 128 atoms whose images lie 15.4 Å apart, and corrected them likewise. That changed their energies by −0.01 eV at +1, −0.02 eV at 0 and −0.12 eV at −1. In that cell they and the perfect crystal were last relaxed with four k-points in place of one, which by itself changed their energies by up to 0.01 eV, except that a state with a trapped or a widely spread carrier kept one, and takes that change from a state without it. DD-RSH-CAM wasn't run in that cell, and its energies at those charges are given the same changes. Any other charge takes the change of the nearest one that was repeated.", "As the Fermi level rises through the gap, the defect's charge goes from +1 to 0. (+1/0) lies 1.00 eV above the valence-band top and 0.09 eV below the conduction-band bottom. No negative state was found to be stable in the gap (though the crossing (0/−1) lies only 0.15 eV inside the conduction band).", "Counting from the valence-band top, the study from r²SCAN's energies, in HSE06's gap of 1.1 eV, has (+1/0) at 1.05 eV. That puts (+1/0) 0.09 eV below HSE06's conduction-band bottom.", "At a charge of +1, it has 10 Si at 2.42 to 2.77 Å. At a charge of 0, with one unpaired electron and 33% of the atoms' spin on one Cu and six Si, it has 10 Si at 2.42 to 2.76 Å.", "The defect's own relaxation in DD-RSH-CAM gained 0.01 eV at +1, 0.01 eV at 0 and 0.01 eV at −1. At a charge of 0 a carrier has a wide orbital, which in so small a cell gains up to 0.16 eV too much by exchange with itself, so it may be bound that much less.", "Where Cu has a partly filled d or f shell, its levels are less sure, since its starting structures and spins come from semilocal functionals, and a hybrid too can misplace such a shell."]}, "run_times": ["HSE06 single point, with a search for lower states, in our DFT code (54 atoms): 86 s on 8 vCPUs (AMD EPYC).", "HSE06 relaxation, with a search for lower states, in our DFT code (54 atoms): 32 s on 8 vCPUs (AMD EPYC).", "HSE06 band edges of the host in our DFT code (2 atoms): 4 s on 16 vCPUs (AMD EPYC).", "HSE06 relaxation, with a search for lower states, in our DFT code, 2 runs (55 atoms): 11 to 15 s each on one H200.", "HSE06 relaxation, with a search for lower states, in our DFT code (55 atoms): 16 s on one H100.", "DD-RSH-CAM single point, with a search for lower states, in our DFT code (54 atoms): 83 s on 8 vCPUs (AMD EPYC).", "DD-RSH-CAM relaxation, with a search for lower states, in our DFT code (54 atoms): 36 s on 8 vCPUs (AMD EPYC).", "DD-RSH-CAM band edges of the host in our DFT code (2 atoms): 6 s on 16 vCPUs (AMD EPYC).", "DD-RSH-CAM relaxation, with a search for lower states, in our DFT code (55 atoms): 33 s on one H100.", "DD-RSH-CAM relaxation, with a search for lower states, in our DFT code, 2 runs (55 atoms): 21 to 24 s each on one H200.", "HSE06 single point of a reference in our DFT code (1 atoms): 14 s on 8 vCPUs (AMD EPYC).", "r²SCAN single point, with a search for lower states, in our DFT code, 3 runs (54 to 55 atoms): 22 to 32 s each on 8 vCPUs (AMD EPYC).", "r²SCAN single point of a reference in our DFT code (1 atoms): 4 s on 8 vCPUs (AMD EPYC)."]}